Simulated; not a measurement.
{"film": "amorphous InGaZnO₄ (cooled at 3 K/ps)", "defect": "one F in place of an O", "series": "F atoms in place of O in amorphous InGaZnO₄ (cooled at 3 K/ps), from site to site", "method": "Plane-wave PAW DFT in our DFT code, at the one k-point (¼, ¼, ¼) and at the film's own fixed lattice. r²SCAN found the structures, with the middle of a smooth cutoff at 330 eV in the searches and then at 540 eV. HSE06, DD-PBE0 and HISS are single points at those structures, at 510 eV. DD-PBE0 has 1/ε∞ = 0.275 of exact exchange, by the film's calculated ε∞, and HISS is a double range-separated hybrid. An even number of electrons was relaxed without spin, and then tested for a lower magnetic state in r²SCAN, but not in the hybrids. \"HSE06, relaxed\" is no single point, but has each structure converged again in HSE06. At each charge DFT relaxed starting structures about the site. Where a first round of those gave a form of the wanted sort, with an even number of electrons, a learned potential proposed more. The lowest form of that sort was taken, which needn't be the lowest in the cell. Where hops were searched, it then settled, step by step, into any lower minimum that it reaches with its charge kept, either over less than 0.2 eV or, if that minimum is no hop away, by a way no higher than its lowest hop. The film wasn't annealed about it. At +1 it's the ion F⁻ at the chosen O's site, or within 2.5 Å of it. At −1, r²SCAN searched for a form that traps two further electrons on metals, of which one lies within 4.2 Å of that site or of the ion. Where there is none, or the level (+1/−1) lies over the conduction edge, it's a shallow donor as far as this search shows, and any such trap is at most metastable. Its starts had the ion at or beside its site, so that form and level are for an ion that has had no time to diffuse away. Parting into a neutral vacancy and a distant ion is often lower, and is estimated apart, where both were calculated. That adds the vacancy's formation energy to that of the added ion that is its cell's lowest in r²SCAN, with no interaction or barrier. Charge 0 wasn't searched, since all three traps of one electron that we tested gave it to the band in a larger cell. A formation energy has the Fermi level at the same method's conduction edge, counts F from ½F₂ and O from ½O₂ at rest, and has Kumagai and Oba's correction for a charge's images. A level (q/q′) is the Fermi level at which those charges' lowest forms tie. Unless they say otherwise, levels are counted from the same method's conduction edge in the perfect cell, with its atoms at rest, so a positive one is in the band. The valence edge is that cell's highest filled level, and a level under it means that the holes would rather be in the band. Two charges' forms may lie at different places, and what is calculated from both then includes the energy of that move. The edges are from a 2×2×2 mesh through Γ. Electrons that spread over more than a quarter of the atoms are the band's, and give no value. Atoms' charges and spins, lengths and harmonic wavenumbers are r²SCAN's, the last with all but the defect's own atoms held. A free energy adds the ideal gases, those atoms' modes and an O₂'s spin states, less the chosen O's three modes for each O of the film that those atoms include or replace, and no other change in the film's vibrations or edges. To see whether the glass itself had relaxed, each of r²SCAN's forms was undone and relaxed, which can miss a gain. A form one hop away wasn't, and may include one. It's the end of a hop that was recorded, and others may end lower. In, Ga and Zn count as bonded to O, F or N within 2.65, 2.35 and 2.5 Å, and to Cl within 0.35 more. Two anions are bonded within 2.1 Å, or 2.3 with Cl. A metal's count of O leaves out an added O₂. Its bond to O is broken or made if it passes that length by 0.15 Å on both sides. Coordinates are in Å from the middle of the defect's anions, or from the O that has most of a lone hole, as are a form's distances to the chosen site and to other forms. The film's change leaves out any atom that is added or taken out, with its bonds.", "film's_making": "The film is modelled by 8 cubic, periodic and stoichiometric cells of 168 atoms, with no surface and no hydrogen of their own. A learned potential cooled each from a melt, at 3 K/ps from 1,900 to 700 K, at no pressure. r²SCAN relaxed the cells to zero pressure, though a cube keeps a shear stress of about 1 GPa, and aged them: it put a vacancy (neutral, and +2) or a proton at each O, or a hydride beside each metal atom, relaxed, undid that and relaxed again, and kept any form that was over 0.04 eV lower with no O–O or metal–metal bond. A wider search can still find lower ones. A sputtered or ALD film isn't made so, and its structure may differ.", "known_errors": "At 30 sites of ten such defects in three compositions, r²SCAN's search was repeated with up to twice the starts and other random shakes. Of their 55 forms, 51 kept their energy within 0.05 eV. The other four differed by 0.3 to 0.5 eV (20 to 35% of r²SCAN's mean gap), two each way, so a search can miss a lower form. The two that fell were among the five traps beside F or Cl, so the level (+1/−1) may well be too high, there by 0.15 eV. In cells four times as large, relaxed again in r²SCAN at the lower cutoff and with no new search, 55 formation energies moved by 0.13 eV, and 39 levels by 0.12 (root mean squares; both about 9% of that gap). Those of charged added O, of two holes and of two trapped electrons moved by up to 0.5. At the same structures, 16 r²SCAN levels differed in VASP by 0.04 eV, and 47 formation energies by 0.08 (root mean squares; 3 and 6% of that gap). From each method's conduction edge, 27 two-electron levels of added O, and of N, F or Cl in an O's place, lay on average 0.60 eV higher in r²SCAN than in the RPA with G₀W₀'s edge, and 0.42 higher in HSE06 (20 and 14% of G₀W₀'s gap). DD-PBE0's and HISS's differed from the RPA's by 2 and 4% of it (root mean squares).", "lab_check": "No energy or level of this defect in an amorphous film was compared with a measurement, so those and their trends with composition are unchecked. In crystals, the enthalpies of making ZnF₂ and GaF₃ from their metals' oxides and F₂, with O₂ given off, were compared with measured ones, at 298 K and with r²SCAN's harmonic modes. HSE06's were 2.5% off (0.05 eV for each F; a root mean square), within our bar of 0.2 eV, r²SCAN's and DD-PBE0's 3%, and HISS's 6%. In crystalline In₂O₃ and ZnO, r²SCAN's search found no form that traps further electrons. That agrees with measured films of In₂O₃ and (Mg,Zn)O, in which F is a shallow donor, though most of their F gives no carrier. HSE06's gap of amorphous InGaZnO₄ is 21% under measured ones, and DD-PBE0's and HISS's are 8 to 9% over.", "cell": {"atoms": "In24 Ga24 Zn24 O96", "side_Å": 12.86, "film's_density_g/cm³": 5.88}, "site": "cell 1, site 120 (InGaZn2), an O that was chosen at random, apart from its cell's others", "that_O_in_the_perfect_film": {"its_metals_(and_how_many_O_each_has)": "Ga at 1.85 Å (4 O), Zn at 1.97 Å (4 O), Zn at 2.14 Å (5 O), In at 2.21 Å (5 O)", "Bader_charge_e": -1.3, "electron's_potential_energy_over_the_mean_at_O_eV": -0.38, "atoms_within_3.5_Å_of_it_xyz": "O 0.00 0.00 0.00; Ga -0.41 -1.62 -0.80; Zn -1.28 0.04 1.49; Zn 0.29 1.42 -1.58; In 1.91 0.57 0.94; O 1.66 2.30 -0.36; O -2.10 -1.32 -1.45; O 1.24 0.01 -2.62; O 0.07 -2.84 0.54; O 1.67 -0.99 2.23; O -1.58 2.07 -1.45; Zn -2.77 0.52 -1.09; O -0.56 2.63 1.53; O -2.83 1.17 0.78; O 0.53 -2.69 -1.97; O -2.01 -1.57 2.38; O -0.64 0.57 3.39"}, "cell's_gap_eV": {"r²SCAN": 1.43, "HSE06": 2.54, "DD-PBE0": 3.48, "HISS": 3.46, "HSE06, relaxed": 2.58}, "calculated_static_permittivity_in_the_correction": 12.8, "charges": [{"charge": "+1", "starting_structures": "32", "it_is": "a fluoride ion", "its_anions": [{"atom": "F", "its_metals_(and_how_many_O_each_has)": "Zn at 1.95 Å (3 O), Zn at 2.21 Å (4 O), In at 2.24 Å (4 O)", "Bader_charge_e": -0.78}], "from_the_chosen_site_Å": 0.08, "film's_change": {"furthest_move": "Ga by 1.23 Å", "move_over_0.5_Å": "1 Ga and 1 O", "bonds_broken": "1 In–O", "bonds_made": "1 Ga–O"}, "atoms_within_3.5_Å_xyz": "F 0.00 0.00 0.00; Zn -1.26 -0.19 1.47; Zn 0.31 1.39 -1.69; In 1.96 0.52 0.93; O 1.47 -1.08 2.08; O 1.64 2.20 -0.38; O 1.30 -0.01 -2.64; O -1.54 2.01 -1.49; Zn -2.72 0.47 -1.11; O -2.08 -1.24 -1.76; O -0.49 2.56 1.50; O -2.75 1.01 0.76; O -0.20 -3.01 0.24; Ga -0.99 -2.61 -1.40; Ga -1.82 2.86 0.18; O -0.62 0.50 3.34", "its_own_atoms'_wavenumbers_cm⁻¹": [377, 284, 216], "formation_energy_eV": {"r²SCAN": -0.68, "HSE06": -0.65, "DD-PBE0": -0.3, "HISS": -0.5, "HSE06, relaxed": -0.6}, "of_which_the_images'_correction_in_r²SCAN_eV": 0.08, "to_add_for_a_free_energy_eV": {"against": "1 bar of F₂ and 0.2 bar of O₂", "100 °C": -0.07}}, {"charge": "−1", "starting_structures": "47, of which 35 shared their charge with a band, or had no bond to hold it", "it_is": "a fluoride ion, with two electrons trapped near it", "its_anions": [{"atom": "F", "its_metals_(and_how_many_O_each_has)": "Zn at 1.91 Å (3 O), Zn at 2.15 Å (4 O), In at 2.45 Å (3 O)", "Bader_charge_e": -0.79}], "trapped_electrons": {"of_the_highest_filled_level": "In with 3 O has 20% (and gains 0.69 e), Zn with 3 O has 18% (and gains 0.42 e)", "closest_of_those_metals": "In–Zn at 2.59 Å, against 3.25 in the perfect film"}, "from_the_chosen_site_Å": 0.14, "film's_change": {"furthest_move": "O by 2.65 Å", "move_over_0.5_Å": "10 O, 2 Ga and 4 In", "bonds_broken": "5 In–O and 1 Zn–O", "bonds_made": "5 In–O, 1 Ga–O and 2 Zn–O"}, "atoms_within_3.5_Å_xyz": "F 0.00 0.00 0.00; Zn -1.17 -0.12 1.51; Zn 0.44 1.37 -1.59; In 2.13 0.34 1.17; O 1.76 2.09 -0.25; Zn -2.55 0.50 -1.02; O -1.42 2.07 -1.46; O -2.63 1.10 0.82; O -2.07 -1.21 -1.76; O 1.38 0.04 -2.64; O 2.11 -2.18 -0.11; O -0.34 2.69 1.55; O -0.39 -3.30 -0.03; Ga -1.09 -2.71 -1.59; Ga -1.57 2.98 0.18; O -1.77 -1.66 2.44; O -0.50 0.61 3.36", "its_own_atoms'_wavenumbers_cm⁻¹": [412, 216, 184], "trapped_electrons'_Kohn–Sham_level_from_the_conduction_edge_eV": {"r²SCAN": -0.59, "HSE06": -1.24, "DD-PBE0": -2.09, "HISS": -1.81, "HSE06, relaxed": -1.31}, "formation_energy_eV": {"r²SCAN": 1.36, "HSE06": 1.04, "DD-PBE0": 0.62, "HISS": 0.64, "HSE06, relaxed": 1.0}, "of_which_the_images'_correction_in_r²SCAN_eV": 0.11, "to_add_for_a_free_energy_eV": {"against": "1 bar of F₂ and 0.2 bar of O₂"}}], "between_the_charges'_forms_in_r²SCAN_Å": {"+1 and −1": 0.1}, "levels_from_the_conduction_edge_eV": {"(+1/−1)": {"r²SCAN": 1.02, "HSE06": 0.84, "DD-PBE0": 0.46, "HISS": 0.57, "HSE06, relaxed": 0.8}}, "stablest_of_these_charges_at_the_conduction_edge,_before_any_hop": {"r²SCAN": "+1", "HSE06": "+1", "DD-PBE0": "+1", "HISS": "+1", "HSE06, relaxed": "+1"}, "those_methods_agree_on_it": true, "formation_energy_of_this_site's_bare_vacancy,_before_any_settling_elsewhere,_by_charge_eV": {"+2": {"r²SCAN": 3.96, "HSE06": 4.01, "DD-PBE0": 4.83, "HISS": 4.91, "HSE06, relaxed": 4.09}, "0": {"r²SCAN": 4.03, "HSE06": 3.86, "DD-PBE0": 3.92, "HISS": 4.3, "HSE06, relaxed": 3.86}}, "energy_of_filling_it_from_½F₂,_with_electrons_at_the_conduction_edge_eV": {"from charge 0 to +1": {"r²SCAN": -4.71, "HSE06": -4.51, "DD-PBE0": -4.22, "HISS": -4.8, "HSE06, relaxed": -4.46}, "from charge +2 to +1": {"r²SCAN": -4.64, "HSE06": -4.66, "DD-PBE0": -5.12, "HISS": -5.41, "HSE06, relaxed": -4.69}}, "if_it_parts_into_that_vacancy_and_a_distant_ion": {"added_ions_compared_in_this_cell": 2, "formation_energy_of_the_lowest_at_−1_eV": {"r²SCAN": -3.21, "HSE06": -3.08, "DD-PBE0": -3.52, "HISS": -3.71, "HSE06, relaxed": -3.09}, "its_sum_with_the_neutral_vacancy's_eV": {"r²SCAN": 0.82, "HSE06": 0.78, "DD-PBE0": 0.39, "HISS": 0.59, "HSE06, relaxed": 0.77}, "that_sum_over_the_searched_form_at_−1_eV": {"r²SCAN": -0.54, "HSE06": -0.26, "DD-PBE0": -0.22, "HISS": -0.05, "HSE06, relaxed": -0.23}, "level_(+1/−1)_with_that_sum,_from_the_conduction_edge_eV": {"r²SCAN": 0.75, "HSE06": 0.72, "DD-PBE0": 0.35, "HISS": 0.55, "HSE06, relaxed": 0.69}}, "notes": ["At charge −1, the film doesn't go back once the defect is undone, but in r²SCAN stays 0.76 eV over where it began.", "In r²SCAN, HSE06, DD-PBE0, HISS and relaxed HSE06 it's a shallow donor here, unless the ion can leave its site behind, and this form at −1 is at most metastable."], "note_on_the_runs": "A run of rough relaxations has up to four, with the time of all and the steps of the longest.", "run_times": ["rough r²SCAN relaxations of a search, in our DFT code, 38 runs (168 atoms): 83 to 1,909 s each on 4 vCPUs (AMD EPYC, Intel Xeon).", "relaxations with a learned potential, and not DFT (168 atoms): 6 s on one shared H100.", "r²SCAN relaxation and single point, in our DFT code, 4 runs (168 atoms): 240 to 370 s each on 8 vCPUs (AMD EPYC, Intel Xeon).", "single points in HSE06, DD-PBE0, HISS, with the search for lower states, in our DFT code, 2 runs (168 atoms): 43 to 53 s each on one H100.", "HSE06 relaxation and single point, in our DFT code, 2 runs (168 atoms): 22 to 27 s each on one H100.", "r²SCAN force constants by finite differences, in our DFT code, 3 runs (168 atoms): 227 to 429 s each on 8 vCPUs (AMD EPYC, Intel Xeon).", "the molecule F₂ in each method, with its modes, in our DFT code (2 atoms): 213 s on 8 vCPUs (Intel Xeon).", "the molecule O₂ in each method, in our DFT code (2 atoms): 256 s on 8 vCPUs (AMD EPYC).", "rough r²SCAN relaxations of a search, in our DFT code (168 atoms): 59 s on 8 vCPUs (AMD EPYC).", "single points in HSE06, DD-PBE0, HISS, with the search for lower states, in our DFT code (168 atoms): 66 s on one H200.", "HSE06 relaxation and single point, in our DFT code (168 atoms): 23 s on one H200.", "single points in r²SCAN, HSE06, DD-PBE0, HISS, with the search for lower states, in our DFT code (168 atoms): 127 s on one H200.", "single points in HSE06, with the search for lower states, in our DFT code (168 atoms): 34 s on one H200."]}